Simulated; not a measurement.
{"formula": "RbH2PO4", "space_group": "P2_1/m", "property": "Seebeck coefficient against doping and temperature", "of": {"carriers": "electrons"}, "method": {"name": "Boltzmann equation at a constant relaxation time, on HSE06's bands with spin–orbit coupling, as our own script fitted them to its levels and r²SCAN's", "program": "The DFT code and BoltzTraP2 26.3.1", "known_error": "In our only tests with gaps over 1 eV in r²SCAN, on three oxides and TiCoSb, whose gaps reach 2.2 eV, it fell short of all 14 measured coefficients, typically by a third."}, "notes": ["BoltzTraP2 interpolated the bands from 210 k-points that symmetry leaves distinct, and misses further points near the edges by about 1 meV.", "Each mass is that of one parabolic band with as many electrons and the same conductivity or Seebeck coefficient.", "The values without an axis are for grains of all orientations side by side. In so low a symmetry the axes are the conductivity's principal ones, which are found anew at each doping and temperature.", "While one sign of carrier conducts, the coefficient depends on how the relaxation time changes with energy, and not on its length. The second set of values has scattering in proportion to the density of states, which in doped crystals missed measurements by more, nearly always falling short, and sometimes had the wrong sign.", "The highest power factor is sought among the dopings of 10¹⁷ to 10²¹ per cm³ that give the coefficient the carriers' own sign, and leave the Fermi level within 0.5 eV of the gap.", "Doping only moves the Fermi level in the static crystal's bands, which is crude at 10²¹ per cm³. Phonon drag and polarons are left out, and whether the crystal can be so doped or so heated isn't calculated.", "The remaining notes are on the crystal's structure and ground state.", "The gap in r²SCAN is typically 20 to 30% too narrow, by our tests."], "caution": "Some of these results are doubtful; see the notes after them.", "structure": {"cell": {"a": 4.875, "b": 6.021, "c": 7.481, "beta": 107.49}, "sites": [["Rb", "2e", 0.2751, 0.25, 0.7444], ["H", "2a", 0, 0, 0], ["H", "2e", 0.6823, 0.25, 0.3718], ["P", "2e", 0.211, 0.25, 0.2451], ["O", "2e", 0.5015, 0.25, 0.4099], ["O", "2e", 0.9726, 0.25, 0.3341], ["O", "4f", 0.2126, 0.0401, 0.1262]], "relaxed_in": "r²SCAN", "starting_structure": "a calculated one from the Materials Project"}, "values": {"net_doping_per_cm3": [1e+18, 1e+19, 1e+20, 1e+21], "seebeck_coefficient_microvolt_per_K": {"300 K": [-402, -212, -67, null], "600 K": [-492, -296, -122, null], "900 K": [-545, -348, -164, null]}, "seebeck_coefficient_with_scattering_by_density_of_states_microvolt_per_K": {"300 K": [-354, -170, -44, null], "600 K": [-445, -251, -88, null], "900 K": [-497, -301, -124, null]}, "seebeck_coefficient_by_axis_microvolt_per_K": {"best conducting": {"300 K": [-402, -211, -68, null], "600 K": [-492, -297, -123, null], "900 K": [-546, -349, -165, null]}, "second": {"300 K": [-403, -212, -67, null], "600 K": [-492, -296, -122, null], "900 K": [-545, -348, -164, null]}, "third": {"300 K": [-403, -212, -67, null], "600 K": [-492, -296, -122, null], "900 K": [-545, -348, -164, null]}}, "conductivity_over_relaxation_time_1e18_per_ohm_m_s": {"300 K": [0.057, 0.56, 5.5, null], "600 K": [0.056, 0.55, 5.4, null], "900 K": [0.055, 0.54, 5.3, null]}, "conductivity_over_relaxation_time_by_axis_1e18_per_ohm_m_s": {"best conducting": {"300 K": [0.057, 0.57, 5.5, null], "600 K": [0.056, 0.56, 5.5, null], "900 K": [0.055, 0.55, 5.4, null]}, "second": {"300 K": [0.057, 0.57, 5.5, null], "600 K": [0.056, 0.55, 5.4, null], "900 K": [0.054, 0.54, 5.3, null]}, "third": {"300 K": [0.056, 0.56, 5.5, null], "600 K": [0.055, 0.55, 5.4, null], "900 K": [0.054, 0.54, 5.3, null]}}, "fermi_level_above_the_conduction_band_bottom_eV": {"300 K": [-0.06, 0.01, 0.15, null], "600 K": [-0.17, -0.04, 0.14, null], "900 K": [-0.3, -0.11, 0.12, null]}, "conductivity_mass_in_electron_masses": {"300 K": [0.5, 0.5, 0.51, null], "600 K": [0.51, 0.51, 0.52, null], "900 K": [0.52, 0.52, 0.53, null]}, "seebeck_mass_in_electron_masses": {"300 K": [0.49, 0.49, 0.5, null], "600 K": [0.49, 0.49, 0.5, null], "900 K": [0.5, 0.5, 0.5, null]}, "highest_power_factor_over_relaxation_time_1e10_W_per_m_K2_s": {"300 K": 2.9, "600 K": 8.2, "900 K": 15}, "doping_at_that_power_factor_per_cm3": {"300 K": 3e+19, "600 K": 9e+19, "900 K": 2e+20}, "seebeck_coefficient_at_that_power_factor_microvolt_per_K": {"300 K": -131, "600 K": -132, "900 K": -135}, "gap_of_these_bands_eV": 7.07}, "ground_state": {"method": "r²SCAN", "program": "dft", "energy_above_hull_meV_per_atom": 12, "magnetic_order": "none"}, "notes_on_the_results": {"notes": ["The bands are r²SCAN's, corrected by a fit to HSE06's own levels at 52 k-points. Near the edges the fit misses a point that is left out of it by about 1 meV, on average.", "The bands have a gap of 7.07 eV, against a gap of 5.94 eV in r²SCAN with spin–orbit coupling.", "Within 0.3 eV of their bottom, the conduction bands have minima at Γ (one valley).", "A null Seebeck coefficient at one doping is where the Fermi level would lie over 0.5 eV beyond the gap, which wasn't calculated.", "The remaining notes are on the crystal's structure and ground state.", "The crystal lies 12 meV per atom above another structure of this formula, one from the Materials Project in space group Fdd2."]}, "run_times": {"this_property": ["r²SCAN+SOC single point with band energies, 5 runs (16 atoms, 54 k-points): from 6 s (bands at 11 k-points) to 25 s (bands at 142 k-points) on 16 vCPUs, summing to 79 s.", "Gaussian-process model of a hybrid's correction to the bands, 3 runs: 1 to 2 s each on 4 vCPUs (AMD EPYC), summing to 5 s.", "HSE06+SOC single point with band energies, 2 runs (16 atoms, 24 k-points, light settings): 84 s (bands at 18 k-points) and 2.0 min (bands at 23 k-points) on 16 vCPUs (Intel Xeon).", "BoltzTraP2, band interpolation and Boltzmann transport (16 atoms, 7 bands, 210 irreducible k-points): 4 s on 4 vCPUs (AMD EPYC).", "BoltzTraP2, band interpolation and search for valleys (16 atoms, 7 bands, 210 irreducible k-points): 2 s on 4 vCPUs (AMD EPYC).", "Together these used 76 vCPU-minutes."]}}